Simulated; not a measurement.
{"step": "Ni(dmap)2* → Ni(dmap)* + dmap*", "abbreviations": {"dmap": "1-dimethylamino-2-propoxide, C5H12NO"}, "face": "NiSi(111)", "about": "Part of a network of reactions for the thermal atomic layer deposition of NiSi on itself. The slab was cut from the crystal at rev-vdW-DF2's lattice (a = 5.156, b = 3.364, c = 5.600 Å), and is 8.2 Å thick, with its lowest 57% of atoms held and Ni and Si outermost. In rev-vdW-DF2 it had the lowest surface energy, by only 1 to 3%, of 39 endings of 9 low-index faces that aren't polar, each in its smallest cell, at chemical potentials midway between those of the film's equilibria with its two neighbouring solids. In rev-vdW-DF2's tests of this slab with Cl, CO and an adatom, a finer k-mesh than the energies' moved an energy of adsorption by up to 0.01 eV (0.8%), a wider cell (where the site was the same) by 0.009 eV (0.7%), and more held layers by 0.03 eV (2.3%), where the percentages are of those energies' mean size.", "method": "Plane-wave PAW DFT in our DFT code. rev-vdW-DF2 made the structures and vibrations, from starts that learned potentials proposed, and r²SCAN+rVV10, optB88-vdW and RPBE are single points on those structures. optB88-vdW is close kin to rev-vdW-DF2, so their agreement shows little, and RPBE has no dispersion, so it binds large fragments too weakly. A star marks what is adsorbed. Each fragment is alone in its cell on a clean face, where a film that grows is crowded and rough. Energies are electronic, with no zero-point energy unless they say so. The slab is Ni56Si64, with its lowest 68 atoms held, in a cell of 1.54 nm² by 27.5 Å, with a dipole correction. Its k-mesh is 2×2 shifted for structures and 3×3 shifted for energies, which are extrapolated from a Gaussian smearing of 0.2 eV. Each energy had a search for lower electronic states. rev-vdW-DF2's also tested for a magnet, and the other methods have spin only where it found one. Wavenumbers are with the slab held still, so by the reduced mass the stretch of a bond to one of its atoms is too low, by up to about half where that atom is much the lighter. Reactants and products are each at their lowest found, and apart, from runs that aren't among those timed here. For a metal complex that any cycle doses, a whole silane, H2, O2, O3 and N2O, that is only among the forms in which it lands from the gas. Free molecules and solids were relaxed in rev-vdW-DF2 too, in cells and meshes of their own, and each method has one cutoff for them and the slab. Atoms count as bonded within 1.22 times the sum of their covalent radii plus 0.1 Å, and hollows of different stacking aren't told apart.", "search": "The learned potential PET-MAD began 32 scans, and refined the lowest, which it also tried at 24 other places. Another learned potential climbed from 32 copies of the lowest tops. A second search began from a low pose of Ni(dmap)2* that DFT had relaxed. DFT tried 4 of the lowest paths, and a lower one may exist. Moves between sites and conformers are taken to be faster than the step. One calculator jumped between all these structures, which is the likely cause of any warning on its trajectory's energy.", "known_errors": ["Against 15 barriers of small molecules on Ru, Rh, Ir and NiAl, derived from measurements (three are those of functionals that match molecular beams, one of them RPBE), the mean absolute error was 0.41 eV (46% of the mean size) in rev-vdW-DF2, 0.50 (55%) in r²SCAN+rVV10, 0.35 (39%) in optB88-vdW and 0.16 (18%) in RPBE. On average rev-vdW-DF2 put the 7 from the gas 0.56 eV (77%) too low, the 5 splittings on the surface 0.29 eV (31%) too low and the 3 recombinations 0.28 eV (22%) too high. In rev-vdW-DF2, 29 differences between them of over 0.2 eV (0.87 on average) were 58% off, and 86% had the right sign. So rev-vdW-DF2 missed our pass mark (0.2 eV and 25%, with differences under 50% off and 85% right in sign). RPBE met it. Trends between faces are barely tested. No measured case had a halogen, a precursor or a large ligand, or was on Mo or a silicide.", "In all 26 whole reactions that were checked against tabulated enthalpies (of metal halides, carbonyls and RuO₄), all four methods put the way from the gaseous precursor to the film too far uphill, by a mean 1.6 to 1.9 eV a molecule (47% to 57% of the mean size). Their spread doesn't show this error, and how it's shared among the steps is unknown.", "A random 162 steps were searched again on PET-MAD alone, about three times as hard and from another seed. In rev-vdW-DF2 its top was over 0.1 eV lower (about 14% of a typical barrier) in 24, and that much higher in 11. Only 10 of the lower ones were converged saddles that lead to the products, and those were at most 0.5 eV lower.", "As a test of the program alone, VASP made r²SCAN+rVV10 single points on the same structures for 1099 steps of smaller fragments without spin. Its barriers differed from our DFT code's by a mean 0.004 eV (0.6% of their mean size), and by at most 0.03."], "outcome": "The top is a saddle that was converged on DFT's forces, with a negative curvature along its mode. DFT relaxations from its two sides gave the structures before and after it. Those could stop at 0.05 eV/Å, so either may be a shelf and no true minimum.", "top_above_the_reactants_eV": {"rev-vdW-DF2": 0.27, "r²SCAN+rVV10": 0.39, "optB88-vdW": 0.23, "RPBE": 0.17, "range": "0.22 eV, 83% of their mean size (0.16 eV without RPBE)"}, "top_above_the_free_molecule_eV": {"rev-vdW-DF2": -4.44, "r²SCAN+rVV10": -4.68, "optB88-vdW": -4.63, "RPBE": -2.55, "range": "2.13 eV, 52% of their mean size (0.24 eV without RPBE)", "signs": "agree"}, "reaction_energy_eV": {"rev-vdW-DF2": -1.16, "r²SCAN+rVV10": -1.25, "optB88-vdW": -1.07, "RPBE": -1.03, "range": "0.22 eV, 20% of their mean size (0.18 eV without RPBE)", "signs": "agree"}, "rates": {"about": "By transition-state theory, at kT/h over the highest in free energy of the top and the two sides, with no tunnelling, diffusion or count of equivalent paths. Where two fragments meet, a constant is per site, and is to be multiplied by both coverages. The adsorbate's atoms vibrate harmonically on a rigid slab, with imaginary modes and those under 50 cm⁻¹ raised to that, which understates the entropy of what is loosely bound.", "°C": [200, 300, 400], "forward": {"rev-vdW-DF2_zero_point_change_to_the_top_eV": -0.01, "rev-vdW-DF2_prefactor_over_the_top_at_300_°C_per_s": "3.0e+12", "log10_rate_constant_per_s": {"rev-vdW-DF2": [9.6, 10.1, 10.5], "r²SCAN+rVV10": [8.4, 9.1, 9.6], "optB88-vdW": [10.0, 10.5, 10.8], "RPBE": [10.7, 11.0, 11.2], "range": [2.3, 1.9, 1.6], "range_without_RPBE": [1.6, 1.4, 1.2]}}, "backward": {"rev-vdW-DF2_zero_point_change_to_the_top_eV": -0.07, "rev-vdW-DF2_prefactor_over_the_top_at_300_°C_per_s": "5.4e+13", "log10_rate_constant_per_s": {"rev-vdW-DF2": [-0.9, 1.7, 3.5], "r²SCAN+rVV10": [-3.1, -0.1, 2.0], "optB88-vdW": [0.4, 2.8, 4.5], "RPBE": [1.6, 3.8, 5.3], "range": [4.7, 3.9, 3.3], "range_without_RPBE": [3.5, 2.9, 2.5]}}, "from_the_gas": {"about": "Of an ideal gas that is trapped at every collision, and then either leaves or takes this step, on 15 sites a nm².", "collisions_per_site_and_s_at_10_Pa": [5000.0, 4500.0, 4200.0], "log10_chance_per_collision": {"rev-vdW-DF2": [0.0, 0.0, 0.0], "r²SCAN+rVV10": [0.0, 0.0, 0.0], "optB88-vdW": [0.0, 0.0, 0.0], "RPBE": [0.0, 0.0, 0.0], "range": [0.0, 0.0, 0.0], "range_without_RPBE": [0.0, 0.0, 0.0]}}}, "in_rev-vdW-DF2": {"apart": {"Ni(dmap)2*": "Ni to 2 Ni and 3 Si; O to 1 Si (×2)", "Ni(dmap)*": "Ni to 2 Ni and 3 Si; O to 1 Si", "dmap*": "O to 1 Si; N to 1 Si"}, "along_the_path": {"before": {"eV_against_the_top_on_the_structures_mesh": -0.28, "parting_Ni1–O8_Å": 2.19, "bonded": "Ni to 2 Ni and 3 Si; O to 1 Si (×2)"}, "top": {"eV_against_the_top_on_the_structures_mesh": 0.0, "parting_Ni1–O8_Å": 2.72, "bonded": "Ni to 2 Si; O to 1 Si (×2)"}, "after": {"eV_against_the_top_on_the_structures_mesh": -1.03, "parting_Ni1–O8_Å": 4.06, "bonded": "Ni to 1 Ni and 3 Si; O to 1 Si (×2)"}}, "at_the_top": {"bonds_to_the_slab_Å": {"Ni1–Si(s)": [2.15, 2.2], "O8–Si(s)": [1.68], "O27–Si(s)": [1.68]}, "own_bonds_Å": {"C2–C6": 1.52, "C6–O8": 1.45, "C6–C9": 1.53, "C9–N12": 1.46, "N12–C13": 1.46, "N12–C17": 1.46, "C21–C25": 1.52, "C25–O27": 1.44, "C25–C28": 1.54, "Ni1–N31": 2.04, "C28–N31": 1.5, "N31–C32": 1.48, "N31–C36": 1.49}, "bader_charge_e": -1.7, "bader_charges_e": {"Ni1": -0.15, "C2": 0.03, "C6": 0.47, "O8": -1.34, "C9": 0.33, "N12": -0.95, "C13": 0.33, "C17": 0.32, "C21": 0.03, "C25": 0.49, "O27": -1.33, "C28": 0.28, "N31": -0.94, "C32": 0.3, "C36": 0.28}, "work_function_eV": {"clean": 4.92, "with_it": 3.55}, "largest_move_of_a_slab_atom_Å": 0.29, "wavenumbers_cm-1": "78i 41 48 56 70 75 91 102 118 133 133 150 154 160 184 203 206 225 228 246 261 270 271 282 294 304 326 335 343 388 414 422 442 456 467 494 496 618 640 826 829 865 868 891 899 923 945 973 1003 1021 1026 1030 1043 1075 1079 1084 1089 1108 1108 1135 1145 1165 1178 1219 1241 1258 1270 1295 1300 1321 1326 1349 1350 1358 1363 1386 1388 1404 1409 1420 1423 1424 1427 1429 1432 1434 1435 1436 1440 1442 1446 1448 1455 2806 2812 2825 2849 2865 2881 2884 2888 2940 2947 2955 2959 2971 2990 2991 2998 3001 3005 3012 3014 3018 3024 3031 3052", "structure_Å": "Ni1 0.00 0.00 1.23; C2 3.51 1.03 3.56; H3 4.33 1.10 4.29; H4 3.50 1.95 2.96; H5 2.56 0.96 4.12; C6 3.71 -0.17 2.66; H7 4.69 -0.08 2.15; O8 2.68 -0.16 1.65; C9 3.65 -1.52 3.39; H10 4.03 -1.40 4.43; H11 2.59 -1.80 3.47; N12 4.37 -2.59 2.70; C13 3.82 -3.90 3.01; H14 2.77 -3.94 2.69; H15 3.88 -4.14 4.10; H16 4.37 -4.67 2.46; C17 5.79 -2.53 3.00; H18 5.99 -2.66 4.09; H19 6.21 -1.56 2.68; H20 6.33 -3.32 2.45; C21 -2.16 -3.56 3.73; H22 -1.99 -4.60 3.41; H23 -1.42 -3.30 4.50; H24 -3.16 -3.49 4.18; C25 -2.08 -2.64 2.52; H26 -1.09 -2.76 2.02; O27 -3.11 -3.04 1.62; C28 -2.28 -1.14 2.85; H29 -2.85 -1.04 3.80; H30 -2.89 -0.70 2.04; N31 -1.03 -0.33 2.96; C32 -0.13 -0.88 3.99; H33 -0.66 -0.96 4.96; H34 0.23 -1.87 3.69; H35 0.73 -0.21 4.11; C36 -1.43 1.05 3.36; H37 -0.54 1.69 3.39; H38 -2.13 1.46 2.62; H39 -1.91 1.03 4.35; Si(s) 0.27 1.53 -0.32; Si(s) -0.30 -1.41 -0.36; Si(s) 2.97 -0.47 0.02; Si(s) -2.85 -3.48 0.02"}}, "notes": ["Whatever has over nine atoms other than H is in a wider cell than the rest. Each energy is taken against its own cell's clean slab."], "run_times": ["a search for a fragment's poses with the learned potential PET-MAD (159 atoms): 4,550 s on 16 vCPUs (Intel Xeon).", "a search for a step's saddles with the learned potential PET-MAD, 2 runs (159 atoms): 3,584 to 4,794 s each on 16 vCPUs (AMD EPYC).", "rev-vdW-DF2 search for a saddle and its ends in our DFT code, with the learned potential PET-MAD choosing the steps, 3 runs (159 atoms): 1,686 to 2,447 s each on 16 vCPUs (AMD EPYC, Intel Xeon).", "rev-vdW-DF2 relaxation of a slab in our DFT code (120 atoms): 55 s on 16 vCPUs (AMD EPYC).", "rev-vdW-DF2 single point on a slab in our DFT code, with a search for lower electronic states, 3 runs (120 to 159 atoms): 36 to 655 s each on 16 vCPUs (AMD EPYC).", "r²SCAN+rVV10 single point on a slab in our DFT code, with a search for lower electronic states, 2 runs (120 to 159 atoms): 214 to 1,174 s each on 16 vCPUs (AMD EPYC, Intel Xeon).", "optB88-vdW single point on a slab in our DFT code, with a search for lower electronic states, 2 runs (120 to 159 atoms): 69 to 90 s each on 16 vCPUs (AMD EPYC).", "RPBE single point on a slab in our DFT code, with a search for lower electronic states, 2 runs (120 to 159 atoms): 54 to 86 s each on 16 vCPUs (AMD EPYC, Intel Xeon).", "searches for saddles and their ends with a learned potential, and not DFT (159 atoms): 28 s on one shared H100.", "rev-vdW-DF2 force constants of an adsorbate by finite differences in our DFT code, 7 runs (159 atoms): 1,231 to 3,004 s each on 16 vCPUs (AMD EPYC, Intel Xeon)."]}